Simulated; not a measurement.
{"series": "Responses to fields and strains: GaN with 4 Mg on cation sites and 4 X on cation sites, in a cell of 48 formula units, as a film at +2% strain", "what_changes": "the element X", "about": "These values are gathered from the members' own records, and the series may have further members that aren't given here. A pair of members is compared in the methods that have both. The methods disagree on it if two put it in opposite orders, each by more than any stated margin, and it's otherwise too close to tell if one is within that margin. Signs are counted likewise. A percentage is null where the mean size is within the margin. Agreement between methods doesn't show that they're right.", "quantities": [{"quantity": "the wurtzite phase's static permittivity along c", "methods_and_checks": ["DFT, for one domain at 0 K, from structures that the learned potential PET-MAD proposed. Each functional has its own relaxations. Against measurements, the static permittivity of stress-free cells in r²SCAN+rVV10 had errors of +0 to +1% (2 values) in GaN."], "members": [{"member": "Ti", "r²SCAN+rVV10": 12.38, "r²SCAN": 12.45, "PBEsol": 13.29, "LDA": 12.83}, {"member": "Zr", "r²SCAN+rVV10": 12.95, "r²SCAN": 13.02, "PBEsol": 13.89, "LDA": 13.38}, {"member": "Hf", "r²SCAN+rVV10": 12.52, "r²SCAN": 12.59, "PBEsol": 13.43, "LDA": 12.92}, {"member": "Si", "r²SCAN+rVV10": 10.84, "r²SCAN": 10.92, "PBEsol": 11.57, "LDA": 11.09}], "agreement": {"margin": 0.05, "all methods": {"on_each_member's_sign": {"agree": 4, "disagree": 0}, "on_each_pair's_order": {"agree": 6, "disagree": 0}}, "r²SCAN against r²SCAN+rVV10": {"on_each_member's_sign": {"agree": 4, "disagree": 0}, "on_each_pair's_order": {"agree": 6, "disagree": 0}, "mean_difference": 0.0725, "mean_absolute_difference_as_percent_of_the_mean_size": 0.6, "mean_absolute_difference_in_changes_between_members_as_percent_of_their_mean_size": 0.5}, "PBEsol against r²SCAN+rVV10": {"on_each_member's_sign": {"agree": 4, "disagree": 0}, "on_each_pair's_order": {"agree": 6, "disagree": 0}, "mean_difference": 0.873, "mean_absolute_difference_as_percent_of_the_mean_size": 7.2, "mean_absolute_difference_in_changes_between_members_as_percent_of_their_mean_size": 9.7}, "LDA against r²SCAN+rVV10": {"on_each_member's_sign": {"agree": 4, "disagree": 0}, "on_each_pair's_order": {"agree": 6, "disagree": 0}, "mean_difference": 0.383, "mean_absolute_difference_as_percent_of_the_mean_size": 3.1, "mean_absolute_difference_in_changes_between_members_as_percent_of_their_mean_size": 9.7}}}, {"quantity": "the wurtzite phase's e33, in C/m²", "methods_and_checks": ["DFT, for one domain at 0 K, from structures that the learned potential PET-MAD proposed. Each functional has its own relaxations. This quantity wasn't checked against measurements in GaN."], "members": [{"member": "Ti", "r²SCAN+rVV10": 1.35, "r²SCAN": 1.27, "PBEsol": 1.33, "LDA": 1.41}, {"member": "Zr", "r²SCAN+rVV10": 1.59, "r²SCAN": 1.51, "PBEsol": 1.58, "LDA": 1.65}, {"member": "Hf", "r²SCAN+rVV10": 1.59, "r²SCAN": 1.51, "PBEsol": 1.57, "LDA": 1.63}, {"member": "Si", "r²SCAN+rVV10": 1.08, "r²SCAN": 1.01, "PBEsol": 1.06, "LDA": 1.12}], "agreement": {"margin": 0.015, "all methods": {"on_each_member's_sign": {"agree": 4, "disagree": 0}, "on_each_pair's_order": {"agree": 5, "disagree": 0, "too_close_to_tell": 1}}, "r²SCAN against r²SCAN+rVV10": {"on_each_member's_sign": {"agree": 4, "disagree": 0}, "on_each_pair's_order": {"agree": 5, "disagree": 0, "too_close_to_tell": 1}, "mean_difference": -0.0775, "mean_absolute_difference_as_percent_of_the_mean_size": 5.5, "mean_absolute_difference_in_changes_between_members_as_percent_of_their_mean_size": 1.7}, "PBEsol against r²SCAN+rVV10": {"on_each_member's_sign": {"agree": 4, "disagree": 0}, "on_each_pair's_order": {"agree": 5, "disagree": 0, "too_close_to_tell": 1}, "mean_difference": -0.0175, "mean_absolute_difference_as_percent_of_the_mean_size": 1.2, "mean_absolute_difference_in_changes_between_members_as_percent_of_their_mean_size": 1.7}, "LDA against r²SCAN+rVV10": {"on_each_member's_sign": {"agree": 4, "disagree": 0}, "on_each_pair's_order": {"agree": 5, "disagree": 0, "too_close_to_tell": 1}, "mean_difference": 0.05, "mean_absolute_difference_as_percent_of_the_mean_size": 3.6, "mean_absolute_difference_in_changes_between_members_as_percent_of_their_mean_size": 4.5}}}, {"quantity": "the wurtzite phase's d33 with its plane clamped, in pm/V", "methods_and_checks": ["DFT, for one domain at 0 K, from structures that the learned potential PET-MAD proposed. Each functional has its own relaxations. This quantity wasn't checked against measurements in GaN."], "members": [{"member": "Ti", "r²SCAN+rVV10": 4.51, "r²SCAN": 4.25, "PBEsol": 4.71, "LDA": 4.71}, {"member": "Zr", "r²SCAN+rVV10": 5.57, "r²SCAN": 5.35, "PBEsol": 5.88, "LDA": 5.76}, {"member": "Hf", "r²SCAN+rVV10": 5.55, "r²SCAN": 5.34, "PBEsol": 5.83, "LDA": 5.68}, {"member": "Si", "r²SCAN+rVV10": 3.18, "r²SCAN": 3.01, "PBEsol": 3.31, "LDA": 3.28}], "agreement": {"margin": 0.05, "all methods": {"on_each_member's_sign": {"agree": 4, "disagree": 0}, "on_each_pair's_order": {"agree": 5, "disagree": 0, "too_close_to_tell": 1}}, "r²SCAN against r²SCAN+rVV10": {"on_each_member's_sign": {"agree": 4, "disagree": 0}, "on_each_pair's_order": {"agree": 5, "disagree": 0, "too_close_to_tell": 1}, "mean_difference": -0.215, "mean_absolute_difference_as_percent_of_the_mean_size": 4.6, "mean_absolute_difference_in_changes_between_members_as_percent_of_their_mean_size": 3.4}, "PBEsol against r²SCAN+rVV10": {"on_each_member's_sign": {"agree": 4, "disagree": 0}, "on_each_pair's_order": {"agree": 5, "disagree": 0, "too_close_to_tell": 1}, "mean_difference": 0.23, "mean_absolute_difference_as_percent_of_the_mean_size": 4.9, "mean_absolute_difference_in_changes_between_members_as_percent_of_their_mean_size": 7.6}, "LDA against r²SCAN+rVV10": {"on_each_member's_sign": {"agree": 4, "disagree": 0}, "on_each_pair's_order": {"agree": 5, "disagree": 0, "too_close_to_tell": 1}, "mean_difference": 0.155, "mean_absolute_difference_as_percent_of_the_mean_size": 3.3, "mean_absolute_difference_in_changes_between_members_as_percent_of_their_mean_size": 4.4}}}, {"quantity": "the wurtzite phase's thickness coupling kt², in %", "methods_and_checks": ["DFT, for one domain at 0 K, from structures that the learned potential PET-MAD proposed. Each functional has its own relaxations. This quantity wasn't checked against measurements in GaN."], "members": [{"member": "Ti", "r²SCAN+rVV10": 5.3, "r²SCAN": 4.7, "PBEsol": 5.0, "LDA": 5.5}, {"member": "Zr", "r²SCAN+rVV10": 7.2, "r²SCAN": 6.6, "PBEsol": 7.0, "LDA": 7.4}, {"member": "Hf", "r²SCAN+rVV10": 7.4, "r²SCAN": 6.8, "PBEsol": 7.1, "LDA": 7.5}, {"member": "Si", "r²SCAN+rVV10": 3.5, "r²SCAN": 3.1, "PBEsol": 3.3, "LDA": 3.6}], "agreement": {"margin": 0.15, "all methods": {"on_each_member's_sign": {"agree": 4, "disagree": 0}, "on_each_pair's_order": {"agree": 5, "disagree": 0, "too_close_to_tell": 1}}, "r²SCAN against r²SCAN+rVV10": {"on_each_member's_sign": {"agree": 4, "disagree": 0}, "on_each_pair's_order": {"agree": 6, "disagree": 0}, "mean_difference": -0.55, "mean_absolute_difference_as_percent_of_the_mean_size": 9.4, "mean_absolute_difference_in_changes_between_members_as_percent_of_their_mean_size": 4.4}, "PBEsol against r²SCAN+rVV10": {"on_each_member's_sign": {"agree": 4, "disagree": 0}, "on_each_pair's_order": {"agree": 5, "disagree": 0, "too_close_to_tell": 1}, "mean_difference": -0.25, "mean_absolute_difference_as_percent_of_the_mean_size": 4.3, "mean_absolute_difference_in_changes_between_members_as_percent_of_their_mean_size": 2.9}, "LDA against r²SCAN+rVV10": {"on_each_member's_sign": {"agree": 4, "disagree": 0}, "on_each_pair's_order": {"agree": 5, "disagree": 0, "too_close_to_tell": 1}, "mean_difference": 0.15, "mean_absolute_difference_as_percent_of_the_mean_size": 2.6, "mean_absolute_difference_in_changes_between_members_as_percent_of_their_mean_size": 2.9}}}, {"quantity": "the wurtzite phase's C33, in GPa", "methods_and_checks": ["DFT, for one domain at 0 K, from structures that the learned potential PET-MAD proposed. Each functional has its own relaxations. Against measurements, the stiffness of stress-free cells in r²SCAN+rVV10 had errors of −2 to +5% (5 values) in GaN."], "members": [{"member": "Ti", "r²SCAN+rVV10": 299.0, "r²SCAN": 298.0, "PBEsol": 282.0, "LDA": 300.0}, {"member": "Zr", "r²SCAN+rVV10": 285.0, "r²SCAN": 283.0, "PBEsol": 268.0, "LDA": 286.0}, {"member": "Hf", "r²SCAN+rVV10": 286.0, "r²SCAN": 284.0, "PBEsol": 269.0, "LDA": 288.0}, {"member": "Si", "r²SCAN+rVV10": 340.0, "r²SCAN": 336.0, "PBEsol": 320.0, "LDA": 342.0}], "agreement": {"margin": 1.5, "all methods": {"on_each_member's_sign": {"agree": 4, "disagree": 0}, "on_each_pair's_order": {"agree": 5, "disagree": 0, "too_close_to_tell": 1}}, "r²SCAN against r²SCAN+rVV10": {"on_each_member's_sign": {"agree": 4, "disagree": 0}, "on_each_pair's_order": {"agree": 5, "disagree": 0, "too_close_to_tell": 1}, "mean_difference": -2.25, "mean_absolute_difference_as_percent_of_the_mean_size": 0.7, "mean_absolute_difference_in_changes_between_members_as_percent_of_their_mean_size": 5.1}, "PBEsol against r²SCAN+rVV10": {"on_each_member's_sign": {"agree": 4, "disagree": 0}, "on_each_pair's_order": {"agree": 5, "disagree": 0, "too_close_to_tell": 1}, "mean_difference": -17.8, "mean_absolute_difference_as_percent_of_the_mean_size": 5.9, "mean_absolute_difference_in_changes_between_members_as_percent_of_their_mean_size": 5.1}, "LDA against r²SCAN+rVV10": {"on_each_member's_sign": {"agree": 4, "disagree": 0}, "on_each_pair's_order": {"agree": 5, "disagree": 0, "too_close_to_tell": 1}, "mean_difference": 1.5, "mean_absolute_difference_as_percent_of_the_mean_size": 0.5, "mean_absolute_difference_in_changes_between_members_as_percent_of_their_mean_size": 2.2}}}]}